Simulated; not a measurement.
{"formula": "Ca2InRuO6", "space_group": "P2_1/c", "property": "effective masses", "method": {"name": "r²SCAN without spin–orbit coupling or phonons, as the bare bands' conductivity masses, averaged over each edge's carriers at 300 K", "program": "The DFT code and BoltzTraP2 26.3.1", "known_error": "We have no test on magnets, whose masses depend strongly on the functional."}, "notes": ["A carrier's mass is the harmonic mean over directions.", "The distance to the next band is the least at one k-point, among the states within 0.1 eV of the edge.", "The masses are averaged over magnetic domains.", "Spin–orbit coupling on its heavy atoms can change the masses markedly.", "The moments are held in their order, which a real crystal may have lost at 300 K. Another order, even of nearly the same energy, can halve or double a heavy mass.", "The remaining notes are on the crystal's structure and ground state.", "r²SCAN can choose the wrong magnetic order, or give one to a crystal that really has none."], "caution": "Some of these results are doubtful; see the notes after them.", "structure": {"cell": {"a": 5.462, "b": 5.677, "c": 9.534, "beta": 124.8}, "sites": [["Ca", "4e", 0.2644, 0.0587, 0.7486], ["In", "2a", 0, 0, 0], ["Ru", "2d", 0.5, 0, 0.5], ["O", "4e", 0.1575, 0.039, 0.2628], ["O", "4e", 0.2611, 0.6884, 0.0516], ["O", "4e", 0.3756, 0.2138, 0.0585]], "relaxed_in": "r²SCAN", "starting_structure": "a calculated one from the Alexandria database"}, "values": {"electron_mass_mₑ": 1.9, "electron_masses_by_direction_mₑ": {"at 14° from the normal to the ab plane": 1.6, "at 14° from a": 2.0, "along b": 2.1}, "electron_density_of_states_mass_mₑ": 1.7, "effective_density_of_conduction_states_at_300_K_per_cm3": 5.7e+19, "distance_to_the_next_conduction_band_of_its_spin_eV": 0.04, "hole_mass_mₑ": 2.7, "hole_masses_by_direction_mₑ": {"at 2° from the normal to the ab plane": 2.1, "along b": 2.8, "at 2° from a": 3.4}, "hole_density_of_states_mass_mₑ": 2.5, "effective_density_of_valence_states_at_300_K_per_cm3": 1e+20, "distance_to_the_next_valence_band_of_its_spin_eV": 0.12}, "ground_state": {"method": "r²SCAN", "program": "dft", "energy_above_hull_meV_per_atom": 0, "magnetic_order": "antiferromagnetic"}, "notes_on_the_results": {"notes": ["The gap of these bands, 1.23 eV, is well under HSE06's, 2.48, so their edges may be other states than the real ones, or have other shapes.", "The magnetic cell is twice as large as the crystal's primitive cell. That folds the bands, so the next band can be the same one, brought from another wavevector.", "The remaining notes are on the crystal's structure and ground state.", "Without a U, the gap in r²SCAN of a compound with moments on an open d shell can be several times too narrow.", "The ground state leaves out spin–orbit coupling, which is strong on Ru, and can change or remove the moments, and with them the order and any gap."]}, "run_times": {"this_property": ["r²SCAN single point with band energies, 7 runs (40 atoms, 96 k-points, spin-polarised): from 74 s (bands at 56 k-points) to 3.8 min (bands at 261 k-points) on 16 vCPUs (AMD EPYC), summing to 18 min.", "BoltzTraP2, band interpolation and Boltzmann transport (40 atoms, 24 bands, 570 irreducible k-points): 9 s on 4 vCPUs (Intel Xeon).", "Together these used 4.8 vCPU-hours."]}}